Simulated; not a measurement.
{"formula": "BaCdSbF", "space_group": "P4/nmm", "property": "Bader charges", "method": {"name": "r²SCAN+rVV10, with Bader's analysis of the density", "program": "our DFT code", "known_error": "In our tests on over 100 crystals, our DFT code's and VASP's mean charges of an element differed by 0.01 e in the median, and by about 0.3 e at most, in perchlorates, where our DFT code's match a calculation with all the electrons."}, "notes": ["A Bader charge is not an oxidation state: in a salt it's usually smaller, and in an alloy it also counts how the atoms share the space.", "Our own script averages the atoms' charges, and gives any maximum of the density on a bond between two like atoms of a non-metal or metalloid to those atoms.", "The values leave out spin–orbit coupling.", "The remaining notes are on the crystal's structure and ground state.", "Without spin–orbit coupling, a narrow gap in r²SCAN+rVV10 of a compound of Sb, Te, Hg or Tl can be too wide as well as too narrow.", "With spin–orbit coupling a gap in r²SCAN+rVV10 is usually too narrow, so it needn't be nearer the real one than the gap without."], "values": {"mean_charges_e": {"Ba": 1.55, "Cd": 0.29, "Sb": -0.97, "F": -0.87}, "mean_basin_volumes_Å3": {"Ba": 25.8, "Cd": 22.5, "Sb": 38.7, "F": 15.0}}, "structure": {"origin_choice": 2, "cell": {"a": 4.595, "c": 9.659}, "sites": [["Ba", "2c", 0.25, 0.25, 0.3601], ["Cd", "2a", 0.75, 0.25, 0], ["Sb", "2c", 0.25, 0.25, 0.8126], ["F", "2b", 0.75, 0.25, 0.5]], "relaxed_in": "r²SCAN+rVV10", "starting_structure": "a measured one from the Crystallography Open Database"}, "ground_state": {"method": "r²SCAN+rVV10", "program": "our DFT code", "energy_above_hull_meV_per_atom": 0, "magnetic_order": "none"}, "run_times": {"this_property": ["Our DFT code, r²SCAN+rVV10 single point with Bader charges (8 atoms, 192 k-points): 14 s on 4 vCPUs (AMD EPYC)."]}}